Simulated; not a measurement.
{"formula": "La7Ag", "space_group": "Fm-3m", "property": "relaxed structure and formation energy", "method": {"name": "r²SCAN", "program": "dft", "known_error": "On alloys and other crystals with few anions or none in our tests, it missed measured formation enthalpies by 0.05 eV per atom and volumes by 1.5% on average. Its competing phases and elements may have used any of our builds. Put on one zero, their energies agreed within 0.13 meV per atom in nine of ten, but about one magnetic run in fifty ended in another state."}, "notes": ["A learned potential took the relaxation's first steps, and DFT finished it. No distortion of lower symmetry was looked for, except any that an order of spins or orbitals brings, so the crystal may be unstable against one.", "The hull is built from a list of measured and predicted phases of these elements, in the same method. Most of those were relaxed by a learned potential and then loosely by DFT, which in a few left the potential's cell as it was.", "In our tests the cohesive energies of 22 transition metals missed by 0.4 eV per atom on average, and a compound carries its elements' errors in proportion.", "The states at the Fermi level are averaged over about 0.1 eV.", "A label such as La1 counts that element's sites, in the structure's order.", "The formation energy is relative to double hcp La and fcc Ag.", "Our list of phases has no other structure of this formula, so none was compared."], "caution": "Some of these results are doubtful; see the notes after them.", "structure": {"cell": {"a": 10.241}, "sites": [["La", "4a", 0, 0, 0], ["La", "24d", 0, 0.25, 0.25], ["Ag", "4b", 0.5, 0.5, 0.5]], "relaxed_in": "r²SCAN", "before_relaxation": {"source": "a calculated one from the Alexandria database", "space_group": "Fm-3m", "cell": {"a": 10.25}, "sites": [["La", "4a", 0, 0, 0], ["La", "24d", 0, 0.25, 0.25], ["Ag", "4b", 0.5, 0.5, 0.5]]}}, "values": {"formation_energy_eV_per_atom": 0.011, "energy_above_hull_meV_per_atom": 79, "cohesive_energy_eV_per_atom": 3.79, "band_gap_eV": 0.0, "states_at_fermi_level_per_eV_per_atom": 1.19, "unenhanced_sommerfeld_coefficient_mJ_per_K2_per_mol_of_atoms": 2.81, "density_g_per_cm3": 6.68, "volume_Å3_per_atom": 33.57, "magnetic_order": "none", "list_of_orders": [{"order": "parallel spins", "energy_meV_per_magnetic_atom": -1.3}, {"order": "no moments", "energy_meV_per_magnetic_atom": 0}], "dimensions_of_bonding": 3, "is_polar": false, "nearest_neighbours_Å": {"La–Ag": 3.62, "La–La": 3.62}, "neighbours": {"La1": "12 La at 3.62 Å [cuboctahedron]", "La2": "10 La at 3.62 Å and 2 Ag at 3.62 Å [cuboctahedron]", "Ag": "12 La at 3.62 Å [cuboctahedron]"}, "energy_above_that_mixture_meV_per_atom": 79}, "notes_on_the_results": {"notes": ["This is the lowest state found from seven collinear starts. The list's distances and energies, per magnetic atom, are from rougher runs with fewer k-points, on the structure relaxed from parallel spins. With the two compared states relaxed and with the full k-points, the lowest of them loses its moments. The atoms that count as magnetic here are 6/7 of the La."]}, "run_times": {"relaxation_and_ground_state": ["The learned potential PET-MAD, first guess at the structure, which DFT may not use (8 atoms): 10 s on 4 vCPUs (AMD EPYC).", "r²SCAN single point, 19 runs: from 9 s (8 atoms, 5×5×5 k-mesh, light settings) to 4.4 min (16 atoms, 64 k-points, spin-polarised, light settings) on 4 vCPUs (Intel Xeon), summing to 15 min.", "r²SCAN single point, 2 runs (16 atoms, 64 k-points, spin-polarised, light settings): 27 to 61 s each on 16 vCPUs (AMD EPYC).", "r²SCAN relaxation, 2 runs (8 atoms, 6×6×6 k-mesh, spin-polarised, 4 steps): 11 to 17 s each on 16 vCPUs.", "r²SCAN single point with band energies (8 atoms, 6×6×6 k-mesh, bands at 47 k-points): 21 s on 4 vCPUs (Intel Xeon).", "Together these used 94 vCPU-minutes."]}}